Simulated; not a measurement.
{"formula": "NiMn2O4", "space_group": "Imma", "property": "dielectric response", "method": {"name": "r²SCAN+U (U = 2.4 eV on Ni and 1.7 eV on Mn) finite displacements for the vibrations and the Born charges, by forces and Berry phases, and HSE06 perturbation theory for the electronic permittivity, at 0 K, in its magnetic order", "program": "dft", "known_error": "In our tests of this method on magnetic insulators in which HSE06 gave a value, most of them with a U, the electronic permittivity was typically 5% from the measured one (12 crystals, whose mean errors reached 10%), and the static one typically 7% (15, many measured at room temperature, whose mean errors reached 21%)."}, "notes": ["Perturbation theory here doesn't take r²SCAN with spin, so the electronic permittivity is HSE06's, on the same structure.", "The indices and the reflectance, at normal incidence, hold well below the gap and above the vibrations, and the polarisability is by Clausius and Mossotti's relation. A single permittivity is a mean over directions, and the single index and the reflectance follow from the mean electronic permittivity. The principal indices are listed lowest first, and the birefringence is their spread.", "Tensors have x along a and y in the plane of a and b, and a Born tensor is that of the atom at its site's listed position, with a row for each direction of the field. An element's sites are numbered in the structure's order.", "The listed frequencies are harmonic, at Γ and transverse, with each degenerate set given once. Stability away from Γ wasn't calculated.", "The remaining notes are on the crystal's structure and ground state.", "In our tests on oxides, the gap in r²SCAN with a U missed measured ones by 0.5 eV on average, and was about as often too wide as too narrow.", "r²SCAN+U can choose the wrong magnetic order, or give one to a crystal that really has none."], "caution": "Some of these results are doubtful; see the notes after them.", "values": {"static_permittivity": 12.1, "electronic_permittivity": 6.42, "ionic_permittivity": 5.73, "refractive_index": 2.53, "principal_refractive_indices": [2.428, 2.553, 2.614], "birefringence": 0.186, "reflectance_below_the_gap": 0.188, "electronic_polarisability_Å3_per_formula_unit": 11.4, "static_permittivity_tensor": [[14.5, 0, 0], [0, 9.83, 0], [0, 0, 12.1]], "electronic_permittivity_tensor": [[6.83, 0, 0], [0, 5.9, 0], [0, 0, 6.52]], "born_charges_e": [{"site": "Ni", "mean": 1.88, "tensor": [[1.76, 0, 0], [0, 2.09, 0.99], [0, 1.0, 1.79]]}, {"site": "Mn1", "mean": 3.73, "tensor": [[5.4, 0, 0.47], [0, 1.77, 0], [0.46, 0, 4.03]]}, {"site": "Mn2", "mean": 2.23, "tensor": [[1.97, 0, 0], [0, 2.2, 0], [0, 0, 2.52]]}, {"site": "O1", "mean": -1.98, "tensor": [[-2.9, 0, 0], [0, -1.71, -0.23], [0, -0.02, -1.33]]}, {"site": "O2", "mean": -1.94, "tensor": [[-1.67, 0, 0.24], [0, -1.32, 0], [0.1, 0, -2.83]]}], "infrared_active_frequencies_cm-1": [160, 172, 188, 192, 200, 236, 301, 340, 344, 403, 411, 417, 447, 463, 470, 512, 554, 562, 581, 610], "permittivity_that_each_adds": [0.17, 0.13, 0.01, 0.15, 0.0, 0.01, 0.48, 0.57, 0.0, 0.04, 2.21, 0.07, 0.26, 0.17, 0.27, 0.52, 0.24, 0.18, 0.06, 0.17], "other_optical_frequencies_cm-1": [181, 184, 186, 193, 279, 318, 342, 371, 402, 406, 407, 443, 458, 481, 490, 529, 544, 568, 604], "highest_polar_longitudinal_frequency_cm-1": 680}, "structure": {"cell": {"a": 5.885, "b": 5.921, "c": 8.516}, "sites": [["Ni", "4a", 0, 0, 0], ["Mn", "4c", 0.25, 0.25, 0.25], ["Mn", "4e", 0, 0.25, 0.6149], ["O", "8h", 0, 0.0324, 0.2468], ["O", "8i", 0.2329, 0.25, 0.027]], "relaxed_in": "r²SCAN+U (U = 2.4 eV on Ni and 1.7 eV on Mn)", "starting_structure": "a calculated one from the Materials Project"}, "ground_state": {"method": "r²SCAN+U", "program": "dft", "energy_above_hull_meV_per_atom": 17, "magnetic_order": "ferrimagnetic"}, "notes_on_the_results": {"notes": ["Of the 5.73 that the ions add to the mean permittivity, 2.21 comes from the vibration at 411 cm⁻¹ (kinetic energy 70% O and 29% Mn), 0.57 from that at 340 cm⁻¹ (58% Ni, 25% Mn and 17% O) and 0.52 from that at 512 cm⁻¹ (72% O and 28% Mn). The lowest vibration that adds 0.1 or more is at 160 cm⁻¹ (52% Ni, 37% Mn and 11% O), and adds 0.17. The polar vibrations' mean frequency, weighted by what each adds and taken over inverse squares, is 349 cm⁻¹.", "The lowest optical vibration's kinetic energy is 52% Ni, 37% Mn and 11% O, and the highest one's 97% O.", "Where the gap without exact exchange is narrow or closed, as it is here, HSE06's electronic permittivity can be far off.", "The structure's symmetry forbids piezoelectricity.", "For comparison, the crystal was relaxed again and calculated wholly in PBEsol, with a U of 3.9 eV on Mn and 6.2 eV on Ni. Its volume there is 0.3% larger. Its gap on the k-mesh is then 0.45 eV. That gives a mean electronic permittivity of 7.99 and a static one of 13.2, with the lowest vibration at 155 cm⁻¹. That relaxation, and any run in PBEsol with phonons or Berry phases, count in this record's times, but not in its values.", "The remaining notes are on the crystal's structure and ground state.", "The crystal lies 17 meV per atom above another structure of this formula, one built by analogy with a form of NiAl₂O₄, in space group P4_122."]}, "run_times": {"this_property": ["r²SCAN+U finite-difference Γ-point phonons with their ground state (14 atoms, 144 k-points, spin-polarised): 4.5 min on 16 vCPUs (Intel Xeon).", "r²SCAN+U single point with Berry-phase polarisation, 16 runs (14 atoms, 7×7×7 k-mesh, spin-polarised): 14 to 93 s each on 16 vCPUs, summing to 13 min.", "HSE06 single point (14 atoms, 72 k-points, spin-polarised): 60 s on 16 vCPUs (Intel Xeon).", "HSE06 DFPT permittivity and Born charges with their ground state (14 atoms, 72 k-points, further k-points of its own for the field's response, spin-polarised): 3.6 min on 32 vCPUs (Intel Xeon).", "PBEsol+U single point, 14 runs (14 atoms, spin-polarised): from 8 s (48 k-points, light settings) to 37 s (384 k-points) on 4 vCPUs, summing to 3.6 min.", "PBEsol+U search for the lowest filling of the orbitals, 2 runs (14 atoms, 16 k-points, spin-polarised, light settings): 5 to 8 s each on 4 vCPUs (AMD EPYC).", "PBEsol+U relaxation (14 atoms, 5×5×5 k-mesh, spin-polarised, 5 steps): 14 s on 16 vCPUs (AMD EPYC).", "PBEsol+U single point with band energies (14 atoms, 245 k-points, bands at 156 k-points, spin-polarised): 18 s on 16 vCPUs (AMD EPYC).", "PBEsol+U single point with band energies, 2 runs (14 atoms, 245 k-points, spin-polarised): 29 s (bands at 22 k-points) and 31 s (bands at 10 k-points) on 4 vCPUs.", "PBEsol+U DFPT Γ-point phonons, permittivity and Born charges with their ground state (14 atoms, 144 k-points, further k-points of its own for the field's response, spin-polarised): 2.3 min on 16 vCPUs (Intel Xeon).", "Together these used 7.9 vCPU-hours."]}}